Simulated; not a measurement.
{"formula": "Ca3Sb2Te2S4", "space_group": "R-3m", "property": "infrared spectrum", "method": {"name": "r²SCAN+rVV10, from the harmonic vibrations at Γ and the Born charges, with the response to a field in r²SCAN", "program": "dft", "known_error": "In our tests of r²SCAN on 200 measured infrared and Raman lines of 41 crystals, half of the frequencies were within 1.6% and nine in ten within 7%, soft ones worst, but no intensity was compared with a measurement."}, "notes": ["By symmetry, the optical modes are 5A1g + 5Eg, seen in Raman spectra alone; and 5A2u + 5Eu, seen in infrared spectra alone.", "Only a few kinds of bond are examined in naming a mode's motion, so it may also stretch others.", "The lines are at their harmonic, transverse frequencies. Stability away from Γ wasn't calculated. Intensities are areas, averaged over directions and for a mole of the formula as it's written. A relative one has the largest as 100, and is null where symmetry forbids the line. Brackets give the direction of the field that is absorbed. Only the main shares of the kinetic energy are given.", "The values leave out spin–orbit coupling.", "The remaining notes are on the crystal's structure and ground state.", "The gap in r²SCAN+rVV10 is typically 20 to 30% too narrow, by our tests.", "With spin–orbit coupling a gap in r²SCAN+rVV10 is usually too narrow, so it needn't be nearer the real one than the gap without."], "caution": "Some of these results are doubtful; see the notes after them.", "structure": {"cell": {"a": 4.083, "c": 60.004}, "sites": [["Ca", "3a", 0, 0, 0], ["Ca", "6c", 0, 0, 0.2794], ["Sb", "6c", 0, 0, 0.4433], ["Te", "6c", 0, 0, 0.1939], ["S", "6c", 0, 0, 0.0804], ["S", "6c", 0, 0, 0.3603]], "relaxed_in": "r²SCAN+rVV10", "starting_structure": "a calculated one, made by putting other elements into a structure from the Materials Project or the Crystallography Open Database and relaxing it with the learned potential PET-OMat"}, "values": {"infrared_active_lines": 10, "strongest_line_cm-1": 224, "its_intensity_km_per_mol": 1990, "total_intensity_km_per_mol": 7072, "highest_polar_longitudinal_frequency_cm-1": 335, "lines": [{"frequency_cm-1": 25, "symmetry": "Eg", "relative_intensity": null, "raman_active": true, "kinetic_energy": "Sb 54%, Te 40%"}, {"frequency_cm-1": 45, "symmetry": "A1g", "relative_intensity": null, "raman_active": true, "kinetic_energy": "Te 47%, Sb 42%"}, {"frequency_cm-1": 48, "symmetry": "Eu (⊥ c)", "relative_intensity": 27, "raman_active": false, "kinetic_energy": "Ca 35%, S 30%, Sb 29%"}, {"frequency_cm-1": 87, "symmetry": "A2u (∥ c)", "relative_intensity": 0, "raman_active": false, "kinetic_energy": "Ca 36%, S 33%, Te 23%"}, {"frequency_cm-1": 87, "symmetry": "Eg", "relative_intensity": null, "raman_active": true, "kinetic_energy": "S 40%, Ca 40%, Sb 18%"}, {"frequency_cm-1": 108, "symmetry": "Eu (⊥ c)", "relative_intensity": 80, "raman_active": false, "kinetic_energy": "Te 42%, Sb 33%", "motion": "stretches Sb–Te"}, {"frequency_cm-1": 121, "symmetry": "Eg", "relative_intensity": null, "raman_active": true, "kinetic_energy": "Te 54%, Sb 27%", "motion": "stretches Sb–Te"}, {"frequency_cm-1": 139, "symmetry": "Eu (⊥ c)", "relative_intensity": 0, "raman_active": false, "kinetic_energy": "Ca 56%, S 25%, Te 15%"}, {"frequency_cm-1": 146, "symmetry": "A1g", "relative_intensity": null, "raman_active": true, "kinetic_energy": "Ca 39%, S 38%, Te 22%"}, {"frequency_cm-1": 183, "symmetry": "A2u (∥ c)", "relative_intensity": 0, "raman_active": false, "kinetic_energy": "Te 38%, Sb 34%, S 20%", "motion": "stretches Sb–Te"}, {"frequency_cm-1": 188, "symmetry": "Eg", "relative_intensity": null, "raman_active": true, "kinetic_energy": "S 91%", "motion": "stretches Ca–S"}, {"frequency_cm-1": 197, "symmetry": "Eu (⊥ c)", "relative_intensity": 48, "raman_active": false, "kinetic_energy": "S 57%, Ca 40%", "motion": "stretches Ca–S"}, {"frequency_cm-1": 198, "symmetry": "A1g", "relative_intensity": null, "raman_active": true, "kinetic_energy": "Sb 50%, Te 30%", "motion": "stretches Sb–Te"}, {"frequency_cm-1": 210, "symmetry": "A2u (∥ c)", "relative_intensity": 43, "raman_active": false, "kinetic_energy": "S 54%, Ca 22%, Sb 20%"}, {"frequency_cm-1": 217, "symmetry": "Eg", "relative_intensity": null, "raman_active": true, "kinetic_energy": "S 61%, Ca 39%", "motion": "stretches Ca–S"}, {"frequency_cm-1": 224, "symmetry": "Eu (⊥ c)", "relative_intensity": 100, "raman_active": false, "kinetic_energy": "S 57%, Ca 43%", "motion": "stretches Ca–S"}, {"frequency_cm-1": 249, "symmetry": "A2u (∥ c)", "relative_intensity": 49, "raman_active": false, "kinetic_energy": "Ca 68%, S 27%", "motion": "stretches Ca–S"}, {"frequency_cm-1": 261, "symmetry": "A1g", "relative_intensity": null, "raman_active": true, "kinetic_energy": "S 92%"}, {"frequency_cm-1": 304, "symmetry": "A2u (∥ c)", "relative_intensity": 6, "raman_active": false, "kinetic_energy": "Ca 49%, S 49%", "motion": "stretches Ca–S"}, {"frequency_cm-1": 317, "symmetry": "A1g", "relative_intensity": null, "raman_active": true, "kinetic_energy": "S 53%, Ca 47%", "motion": "stretches Ca–S"}]}, "ground_state": {"method": "r²SCAN+rVV10", "program": "dft", "energy_above_hull_meV_per_atom": 31, "magnetic_order": "none"}, "notes_on_the_results": {"notes": ["The second strongest line, at 108 cm⁻¹, is 80% as strong as the strongest, so a small error could make them change places.", "The Born charges, as means over directions and each element's atoms, are 2.67 for Ca, 4.31 for Sb, −1.68 for Te and −3.31 for S. A line's dipole needn't follow from the mean Born charges, since their principal values run from 2.36 to 3.38 for Ca, from 1.70 to 5.61 for Sb, from −2.31 to −0.43 for Te and from −4.42 to −2.44 for S.", "The remaining notes are on the crystal's structure and ground state.", "The crystal's relaxation moved far from the starting structure."]}, "run_times": {"this_property": ["r²SCAN+rVV10 finite-difference Γ-point phonons with their ground state, 2 runs (11 atoms): 28 s (100 k-points) and 61 s (361 k-points) on 16 vCPUs (AMD EPYC).", "r²SCAN DFPT permittivity and Born charges with their ground state (11 atoms, 100 k-points, further k-points of its own for the field's response): 16 s on 16 vCPUs (AMD EPYC).", "Together these used 28 vCPU-minutes."]}}